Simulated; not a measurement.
{"series": "On α-AlF₃(01-12) at its sixfold site, one Al atom takes one NMe₂ after another", "what_changes": "their number", "about": "These values are gathered from the members' own records, and the series may have further members that aren't given here. A pair of members is compared in the methods that have both. The methods disagree on it if two put it in opposite orders, each by more than any stated margin, and it's otherwise too close to tell if one is within that margin. Signs are counted likewise. A percentage is null where the mean size is within the margin. Agreement between methods doesn't show that they're right.", "quantities": [{"quantity": "the energy to take up the last ligand from its acid, in eV", "methods_and_checks": ["A model of a step in thermal atomic layer etching. Materials and reagents are varied systematically, so this pair needn't be a known or workable etch. Each value is the energy of its equation's right side less the left, so a large positive one is a very unfavourable step. What isn't in square brackets is a gas. Each gas is the one written molecule, though some would condense or form dimers, as those of Al and Ga do strongly. Plane-wave PAW DFT, with no zero-point terms. Learned potentials proposed the structures, r²SCAN+rVV10 converged them, and any other method is a single point on those. RPBE has no dispersion term, so can put a state that dispersion binds, as it does a large adsorbed molecule, far too high. This sort missed our check against the temperatures at which chlorosilanes and TiCl₄ begin to etch fluoride powders, which tests only an order. Over 17 cases, the energy of an atom's whole removal from one flat face in r²SCAN+rVV10 put 28 of 38 like pairs (74%) in the measured order, where the mark was 75% and chance gives 50%. Those cases rest on seven slabs, and no other ligand or sort of surface was tested. With two or more ligands on the atom, one search alone can miss a far lower form. "], "members": [{"member": "1", "note": "[surface] + HNMe₂ → [Al with 1 NMe₂] + HF. NMe₂ is dimethylamide.", "r²SCAN+rVV10": 1.11, "HSE06-D3(BJ)": 1.13, "rev-vdW-DF2": 1.1, "RPBE": 1.73, "ωB97M-V": 1.13}, {"member": "2", "note": "[Al with 1 NMe₂] + HNMe₂ → [Al with 2 NMe₂] + HF. NMe₂ is dimethylamide. By a learned potential, the surface with 2 NMe₂ on its Al atom and 2 F fewer is metastable by about 1.3 eV.", "r²SCAN+rVV10": 1.39, "HSE06-D3(BJ)": 1.33, "rev-vdW-DF2": 1.33, "RPBE": 2.19, "ωB97M-V": 1.19}, {"member": "3", "note": "[Al with 2 NMe₂] + HNMe₂ → [Al with 3 NMe₂] + HF. With 3 NMe₂, the Al atom has moved 3.2 Å from its site, and is already partly removed. NMe₂ is dimethylamide. By a learned potential, the surface with 2 NMe₂ on its Al atom and 2 F fewer is metastable by about 1.3 eV.", "r²SCAN+rVV10": 1.3, "HSE06-D3(BJ)": 1.0, "rev-vdW-DF2": 0.96, "RPBE": 0.7, "ωB97M-V": 1.16}], "agreement": {"margin": 0.03, "all methods but RPBE": {"on_each_member's_sign": {"agree": 3, "disagree": 0}, "on_each_pair's_order": {"agree": 1, "disagree": 1, "too_close_to_tell": 1}}, "all methods": {"on_each_member's_sign": {"agree": 3, "disagree": 0}, "on_each_pair's_order": {"agree": 1, "disagree": 1, "too_close_to_tell": 1}}, "HSE06-D3(BJ) against r²SCAN+rVV10": {"on_each_member's_sign": {"agree": 3, "disagree": 0}, "on_each_pair's_order": {"agree": 2, "disagree": 1}, "mean_difference": -0.113, "mean_absolute_difference_as_percent_of_the_mean_size": 10.0, "mean_absolute_difference_in_changes_between_members_as_percent_of_their_mean_size": 114.3}, "rev-vdW-DF2 against r²SCAN+rVV10": {"on_each_member's_sign": {"agree": 3, "disagree": 0}, "on_each_pair's_order": {"agree": 2, "disagree": 1}, "mean_difference": -0.137, "mean_absolute_difference_as_percent_of_the_mean_size": 10.8, "mean_absolute_difference_in_changes_between_members_as_percent_of_their_mean_size": 117.9}, "ωB97M-V against r²SCAN+rVV10": {"on_each_member's_sign": {"agree": 3, "disagree": 0}, "on_each_pair's_order": {"agree": 1, "disagree": 0, "too_close_to_tell": 2}, "mean_difference": -0.107, "mean_absolute_difference_as_percent_of_the_mean_size": 9.5, "mean_absolute_difference_in_changes_between_members_as_percent_of_their_mean_size": 78.6}, "RPBE against r²SCAN+rVV10": {"on_each_member's_sign": {"agree": 3, "disagree": 0}, "on_each_pair's_order": {"agree": 2, "disagree": 1}, "mean_difference": 0.273, "mean_absolute_difference_as_percent_of_the_mean_size": 53.2, "mean_absolute_difference_in_changes_between_members_as_percent_of_their_mean_size": 500.0}}}, {"quantity": "the energy for the atom to leave with its ligands, in eV", "methods_and_checks": ["A model of a step in thermal atomic layer etching. Materials and reagents are varied systematically, so this pair needn't be a known or workable etch. Each value is the energy of its equation's right side less the left, so a large positive one is a very unfavourable step. What isn't in square brackets is a gas. Each gas is the one written molecule, though some would condense or form dimers, as those of Al and Ga do strongly. Plane-wave PAW DFT, with no zero-point terms. Learned potentials proposed the structures, r²SCAN+rVV10 converged them, and any other method is a single point on those. RPBE has no dispersion term, so can put a state that dispersion binds, as it does a large adsorbed molecule, far too high. This sort missed our check against the temperatures at which chlorosilanes and TiCl₄ begin to etch fluoride powders, which tests only an order. Over 17 cases, the energy of an atom's whole removal from one flat face in r²SCAN+rVV10 put 28 of 38 like pairs (74%) in the measured order, where the mark was 75% and chance gives 50%. Those cases rest on seven slabs, and no other ligand or sort of surface was tested. With two or more ligands on the atom, one search alone can miss a far lower form. "], "members": [{"member": "1", "note": "[Al with 1 NMe₂] → [vacancy] + AlF₂(NMe₂). In r²SCAN+rVV10 the vacancy can heal by 0.8 eV.", "r²SCAN+rVV10": 5.54, "HSE06-D3(BJ)": 5.0, "rev-vdW-DF2": 4.56, "RPBE": 2.52, "ωB97M-V": 5.26}, {"member": "2", "note": "[Al with 2 NMe₂] → [vacancy] + AlF(NMe₂)₂. By a learned potential, the surface with 2 NMe₂ on its Al atom and 2 F fewer is metastable by about 1.3 eV. In r²SCAN+rVV10 the vacancy can heal by 0.8 eV.", "r²SCAN+rVV10": 5.27, "HSE06-D3(BJ)": 4.72, "rev-vdW-DF2": 4.29, "RPBE": 1.5, "ωB97M-V": 5.16}, {"member": "3", "note": "[Al with 3 NMe₂] → [vacancy] + Al(NMe₂)₃. With 3 NMe₂, the Al atom has moved 3.2 Å from its site, and is already partly removed. In r²SCAN+rVV10 the vacancy can heal by 0.8 eV.", "r²SCAN+rVV10": 5.14, "HSE06-D3(BJ)": 4.82, "rev-vdW-DF2": 4.45, "RPBE": 2.09, "ωB97M-V": 5.12}], "agreement": {"margin": 0.03, "all methods but RPBE": {"on_each_member's_sign": {"agree": 3, "disagree": 0}, "on_each_pair's_order": {"agree": 2, "disagree": 1}}, "all methods": {"on_each_member's_sign": {"agree": 3, "disagree": 0}, "on_each_pair's_order": {"agree": 2, "disagree": 1}}, "HSE06-D3(BJ) against r²SCAN+rVV10": {"on_each_member's_sign": {"agree": 3, "disagree": 0}, "on_each_pair's_order": {"agree": 2, "disagree": 1}, "mean_difference": -0.47, "mean_absolute_difference_as_percent_of_the_mean_size": 8.8, "mean_absolute_difference_in_changes_between_members_as_percent_of_their_mean_size": 57.5}, "rev-vdW-DF2 against r²SCAN+rVV10": {"on_each_member's_sign": {"agree": 3, "disagree": 0}, "on_each_pair's_order": {"agree": 2, "disagree": 1}, "mean_difference": -0.883, "mean_absolute_difference_as_percent_of_the_mean_size": 16.6, "mean_absolute_difference_in_changes_between_members_as_percent_of_their_mean_size": 72.5}, "ωB97M-V against r²SCAN+rVV10": {"on_each_member's_sign": {"agree": 3, "disagree": 0}, "on_each_pair's_order": {"agree": 3, "disagree": 0}, "mean_difference": -0.137, "mean_absolute_difference_as_percent_of_the_mean_size": 2.6, "mean_absolute_difference_in_changes_between_members_as_percent_of_their_mean_size": 65.0}, "RPBE against r²SCAN+rVV10": {"on_each_member's_sign": {"agree": 3, "disagree": 0}, "on_each_pair's_order": {"agree": 2, "disagree": 1}, "mean_difference": -3.28, "mean_absolute_difference_as_percent_of_the_mean_size": 61.7, "mean_absolute_difference_in_changes_between_members_as_percent_of_their_mean_size": 187.5}}}, {"quantity": "the energy of the whole removal from this site, in eV", "methods_and_checks": ["A model of a step in thermal atomic layer etching. Materials and reagents are varied systematically, so this pair needn't be a known or workable etch. Each value is the energy of its equation's right side less the left, so a large positive one is a very unfavourable step. What isn't in square brackets is a gas. Each gas is the one written molecule, though some would condense or form dimers, as those of Al and Ga do strongly. Plane-wave PAW DFT, with no zero-point terms. Learned potentials proposed the structures, r²SCAN+rVV10 converged them, and any other method is a single point on those. RPBE has no dispersion term, so can put a state that dispersion binds, as it does a large adsorbed molecule, far too high. This sort missed our check against the temperatures at which chlorosilanes and TiCl₄ begin to etch fluoride powders, which tests only an order. Over 17 cases, the energy of an atom's whole removal from one flat face in r²SCAN+rVV10 put 28 of 38 like pairs (74%) in the measured order, where the mark was 75% and chance gives 50%. Those cases rest on seven slabs, and no other ligand or sort of surface was tested. With two or more ligands on the atom, one search alone can miss a far lower form. "], "members": [{"member": "1", "note": "[surface] + HNMe₂ → [vacancy] + AlF₂(NMe₂) + HF. In r²SCAN+rVV10 the vacancy can heal by 0.8 eV.", "r²SCAN+rVV10": 6.65, "HSE06-D3(BJ)": 6.13, "rev-vdW-DF2": 5.66, "RPBE": 4.24, "ωB97M-V": 6.39}, {"member": "2", "note": "[surface] + 2 HNMe₂ → [vacancy] + AlF(NMe₂)₂ + 2 HF. In r²SCAN+rVV10 the vacancy can heal by 0.8 eV.", "r²SCAN+rVV10": 7.77, "HSE06-D3(BJ)": 7.18, "rev-vdW-DF2": 6.72, "RPBE": 5.42, "ωB97M-V": 7.48}, {"member": "3", "note": "[surface] + 3 HNMe₂ → [vacancy] + Al(NMe₂)₃ + 3 HF. In r²SCAN+rVV10 the vacancy can heal by 0.8 eV.", "r²SCAN+rVV10": 8.94, "HSE06-D3(BJ)": 8.28, "rev-vdW-DF2": 7.83, "RPBE": 6.71, "ωB97M-V": 8.6}], "agreement": {"margin": 0.03, "all methods but RPBE": {"on_each_member's_sign": {"agree": 3, "disagree": 0}, "on_each_pair's_order": {"agree": 3, "disagree": 0}}, "all methods": {"on_each_member's_sign": {"agree": 3, "disagree": 0}, "on_each_pair's_order": {"agree": 3, "disagree": 0}}, "HSE06-D3(BJ) against r²SCAN+rVV10": {"on_each_member's_sign": {"agree": 3, "disagree": 0}, "on_each_pair's_order": {"agree": 3, "disagree": 0}, "mean_difference": -0.59, "mean_absolute_difference_as_percent_of_the_mean_size": 7.6, "mean_absolute_difference_in_changes_between_members_as_percent_of_their_mean_size": 6.1}, "rev-vdW-DF2 against r²SCAN+rVV10": {"on_each_member's_sign": {"agree": 3, "disagree": 0}, "on_each_pair's_order": {"agree": 3, "disagree": 0}, "mean_difference": -1.05, "mean_absolute_difference_as_percent_of_the_mean_size": 13.5, "mean_absolute_difference_in_changes_between_members_as_percent_of_their_mean_size": 5.2}, "ωB97M-V against r²SCAN+rVV10": {"on_each_member's_sign": {"agree": 3, "disagree": 0}, "on_each_pair's_order": {"agree": 3, "disagree": 0}, "mean_difference": -0.297, "mean_absolute_difference_as_percent_of_the_mean_size": 3.8, "mean_absolute_difference_in_changes_between_members_as_percent_of_their_mean_size": 3.5}, "RPBE against r²SCAN+rVV10": {"on_each_member's_sign": {"agree": 3, "disagree": 0}, "on_each_pair's_order": {"agree": 3, "disagree": 0}, "mean_difference": -2.33, "mean_absolute_difference_as_percent_of_the_mean_size": 29.9, "mean_absolute_difference_in_changes_between_members_as_percent_of_their_mean_size": 7.9}}}, {"quantity": "the energy of the whole removal from the bulk crystal, in eV", "methods_and_checks": ["A model of a step in thermal atomic layer etching. Materials and reagents are varied systematically, so this pair needn't be a known or workable etch. Each value is the energy of its equation's right side less the left, so a large positive one is a very unfavourable step. What isn't in square brackets is a gas. Each gas is the one written molecule, though some would condense or form dimers, as those of Al and Ga do strongly. Plane-wave PAW DFT, with no zero-point terms. Learned potentials proposed the structures, r²SCAN+rVV10 converged them, and any other method is a single point on those. RPBE has no dispersion term, so can put a state that dispersion binds, as it does a large adsorbed molecule, far too high. This sort missed our check against the temperatures at which chlorosilanes and TiCl₄ begin to etch fluoride powders, which tests only an order. Over 17 cases, the energy of an atom's whole removal from one flat face in r²SCAN+rVV10 put 28 of 38 like pairs (74%) in the measured order, where the mark was 75% and chance gives 50%. Those cases rest on seven slabs, and no other ligand or sort of surface was tested. With two or more ligands on the atom, one search alone can miss a far lower form. "], "members": [{"member": "1", "note": "[Al's share of the crystal] + HNMe₂ → AlF₂(NMe₂) + HF.", "r²SCAN+rVV10": 4.32, "HSE06-D3(BJ)": 3.97, "rev-vdW-DF2": 3.67, "RPBE": 2.73, "ωB97M-V": 4.12}, {"member": "2", "note": "[Al's share of the crystal] + 2 HNMe₂ → AlF(NMe₂)₂ + 2 HF.", "r²SCAN+rVV10": 5.44, "HSE06-D3(BJ)": 5.02, "rev-vdW-DF2": 4.74, "RPBE": 3.92, "ωB97M-V": 5.21}, {"member": "3", "note": "[Al's share of the crystal] + 3 HNMe₂ → Al(NMe₂)₃ + 3 HF.", "r²SCAN+rVV10": 6.61, "HSE06-D3(BJ)": 6.12, "rev-vdW-DF2": 5.85, "RPBE": 5.2, "ωB97M-V": 6.34}], "agreement": {"margin": 0.03, "all methods but RPBE": {"on_each_member's_sign": {"agree": 3, "disagree": 0}, "on_each_pair's_order": {"agree": 3, "disagree": 0}}, "all methods": {"on_each_member's_sign": {"agree": 3, "disagree": 0}, "on_each_pair's_order": {"agree": 3, "disagree": 0}}, "HSE06-D3(BJ) against r²SCAN+rVV10": {"on_each_member's_sign": {"agree": 3, "disagree": 0}, "on_each_pair's_order": {"agree": 3, "disagree": 0}, "mean_difference": -0.42, "mean_absolute_difference_as_percent_of_the_mean_size": 7.7, "mean_absolute_difference_in_changes_between_members_as_percent_of_their_mean_size": 6.1}, "rev-vdW-DF2 against r²SCAN+rVV10": {"on_each_member's_sign": {"agree": 3, "disagree": 0}, "on_each_pair's_order": {"agree": 3, "disagree": 0}, "mean_difference": -0.703, "mean_absolute_difference_as_percent_of_the_mean_size": 12.9, "mean_absolute_difference_in_changes_between_members_as_percent_of_their_mean_size": 4.8}, "ωB97M-V against r²SCAN+rVV10": {"on_each_member's_sign": {"agree": 3, "disagree": 0}, "on_each_pair's_order": {"agree": 3, "disagree": 0}, "mean_difference": -0.233, "mean_absolute_difference_as_percent_of_the_mean_size": 4.3, "mean_absolute_difference_in_changes_between_members_as_percent_of_their_mean_size": 3.1}, "RPBE against r²SCAN+rVV10": {"on_each_member's_sign": {"agree": 3, "disagree": 0}, "on_each_pair's_order": {"agree": 3, "disagree": 0}, "mean_difference": -1.51, "mean_absolute_difference_as_percent_of_the_mean_size": 27.6, "mean_absolute_difference_in_changes_between_members_as_percent_of_their_mean_size": 7.9}}}, {"quantity": "the energy to take up the last ligand from another reagent, in eV", "methods_and_checks": ["A model of a step in thermal atomic layer etching. Materials and reagents are varied systematically, so this pair needn't be a known or workable etch. Each value is the energy of its equation's right side less the left, so a large positive one is a very unfavourable step. What isn't in square brackets is a gas. Each gas is the one written molecule, though some would condense or form dimers, as those of Al and Ga do strongly. Plane-wave PAW DFT, with no zero-point terms. Learned potentials proposed the structures, r²SCAN+rVV10 converged them, and any other method is a single point on those. RPBE has no dispersion term, so can put a state that dispersion binds, as it does a large adsorbed molecule, far too high. This sort missed our check against the temperatures at which chlorosilanes and TiCl₄ begin to etch fluoride powders, which tests only an order. Over 17 cases, the energy of an atom's whole removal from one flat face in r²SCAN+rVV10 put 28 of 38 like pairs (74%) in the measured order, where the mark was 75% and chance gives 50%. Those cases rest on seven slabs, and no other ligand or sort of surface was tested. With two or more ligands on the atom, one search alone can miss a far lower form. "], "members": [{"member": "1", "note": "[surface] + Ga(NMe₂)₃ → [Al with 1 NMe₂] + GaF(NMe₂)₂.", "r²SCAN+rVV10": 0.37, "HSE06-D3(BJ)": 0.45, "rev-vdW-DF2": 0.41, "RPBE": 0.81, "ωB97M-V": 0.43}, {"member": "2", "note": "[Al with 1 NMe₂] + Ga(NMe₂)₃ → [Al with 2 NMe₂] + GaF(NMe₂)₂. By a learned potential, the surface with 2 NMe₂ on its Al atom and 2 F fewer is metastable by about 1.3 eV.", "r²SCAN+rVV10": 0.66, "HSE06-D3(BJ)": 0.65, "rev-vdW-DF2": 0.64, "RPBE": 1.28, "ωB97M-V": 0.49}, {"member": "3", "note": "[Al with 2 NMe₂] + Ga(NMe₂)₃ → [Al with 3 NMe₂] + GaF(NMe₂)₂. With 3 NMe₂, the Al atom has moved 3.2 Å from its site, and is already partly removed. By a learned potential, the surface with 2 NMe₂ on its Al atom and 2 F fewer is metastable by about 1.3 eV.", "r²SCAN+rVV10": 0.56, "HSE06-D3(BJ)": 0.32, "rev-vdW-DF2": 0.26, "RPBE": -0.21, "ωB97M-V": 0.47}], "agreement": {"margin": 0.03, "all methods but RPBE": {"on_each_member's_sign": {"agree": 3, "disagree": 0}, "on_each_pair's_order": {"agree": 1, "disagree": 1, "too_close_to_tell": 1}}, "all methods": {"on_each_member's_sign": {"agree": 2, "disagree": 1}, "on_each_pair's_order": {"agree": 1, "disagree": 1, "too_close_to_tell": 1}}, "HSE06-D3(BJ) against r²SCAN+rVV10": {"on_each_member's_sign": {"agree": 3, "disagree": 0}, "on_each_pair's_order": {"agree": 2, "disagree": 1}, "mean_difference": -0.0567, "mean_absolute_difference_as_percent_of_the_mean_size": 20.8, "mean_absolute_difference_in_changes_between_members_as_percent_of_their_mean_size": 110.3}, "rev-vdW-DF2 against r²SCAN+rVV10": {"on_each_member's_sign": {"agree": 3, "disagree": 0}, "on_each_pair's_order": {"agree": 2, "disagree": 1}, "mean_difference": -0.0933, "mean_absolute_difference_as_percent_of_the_mean_size": 22.6, "mean_absolute_difference_in_changes_between_members_as_percent_of_their_mean_size": 117.2}, "ωB97M-V against r²SCAN+rVV10": {"on_each_member's_sign": {"agree": 3, "disagree": 0}, "on_each_pair's_order": {"agree": 2, "disagree": 0, "too_close_to_tell": 1}, "mean_difference": -0.0667, "mean_absolute_difference_as_percent_of_the_mean_size": 20.1, "mean_absolute_difference_in_changes_between_members_as_percent_of_their_mean_size": 79.3}, "RPBE against r²SCAN+rVV10": {"on_each_member's_sign": {"agree": 2, "disagree": 1}, "on_each_pair's_order": {"agree": 2, "disagree": 1}, "mean_difference": 0.0967, "mean_absolute_difference_as_percent_of_the_mean_size": 115.1, "mean_absolute_difference_in_changes_between_members_as_percent_of_their_mean_size": 479.3}}}, {"quantity": "the energy of the whole removal from this site by that reagent, in eV", "methods_and_checks": ["A model of a step in thermal atomic layer etching. Materials and reagents are varied systematically, so this pair needn't be a known or workable etch. Each value is the energy of its equation's right side less the left, so a large positive one is a very unfavourable step. What isn't in square brackets is a gas. Each gas is the one written molecule, though some would condense or form dimers, as those of Al and Ga do strongly. Plane-wave PAW DFT, with no zero-point terms. Learned potentials proposed the structures, r²SCAN+rVV10 converged them, and any other method is a single point on those. RPBE has no dispersion term, so can put a state that dispersion binds, as it does a large adsorbed molecule, far too high. This sort missed our check against the temperatures at which chlorosilanes and TiCl₄ begin to etch fluoride powders, which tests only an order. Over 17 cases, the energy of an atom's whole removal from one flat face in r²SCAN+rVV10 put 28 of 38 like pairs (74%) in the measured order, where the mark was 75% and chance gives 50%. Those cases rest on seven slabs, and no other ligand or sort of surface was tested. With two or more ligands on the atom, one search alone can miss a far lower form. "], "members": [{"member": "1", "note": "[surface] + Ga(NMe₂)₃ → [vacancy] + AlF₂(NMe₂) + GaF(NMe₂)₂. In r²SCAN+rVV10 the vacancy can heal by 0.8 eV.", "r²SCAN+rVV10": 5.92, "HSE06-D3(BJ)": 5.45, "rev-vdW-DF2": 4.96, "RPBE": 3.33, "ωB97M-V": 5.69}, {"member": "2", "note": "[surface] + 2 Ga(NMe₂)₃ → [vacancy] + AlF(NMe₂)₂ + 2 GaF(NMe₂)₂. In r²SCAN+rVV10 the vacancy can heal by 0.8 eV.", "r²SCAN+rVV10": 6.3, "HSE06-D3(BJ)": 5.82, "rev-vdW-DF2": 5.34, "RPBE": 3.6, "ωB97M-V": 6.08}, {"member": "3", "note": "[surface] + 3 Ga(NMe₂)₃ → [vacancy] + Al(NMe₂)₃ + 3 GaF(NMe₂)₂. In r²SCAN+rVV10 the vacancy can heal by 0.8 eV.", "r²SCAN+rVV10": 6.73, "HSE06-D3(BJ)": 6.23, "rev-vdW-DF2": 5.76, "RPBE": 3.98, "ωB97M-V": 6.51}], "agreement": {"margin": 0.03, "all methods but RPBE": {"on_each_member's_sign": {"agree": 3, "disagree": 0}, "on_each_pair's_order": {"agree": 3, "disagree": 0}}, "all methods": {"on_each_member's_sign": {"agree": 3, "disagree": 0}, "on_each_pair's_order": {"agree": 3, "disagree": 0}}, "HSE06-D3(BJ) against r²SCAN+rVV10": {"on_each_member's_sign": {"agree": 3, "disagree": 0}, "on_each_pair's_order": {"agree": 3, "disagree": 0}, "mean_difference": -0.483, "mean_absolute_difference_as_percent_of_the_mean_size": 7.7, "mean_absolute_difference_in_changes_between_members_as_percent_of_their_mean_size": 3.7}, "rev-vdW-DF2 against r²SCAN+rVV10": {"on_each_member's_sign": {"agree": 3, "disagree": 0}, "on_each_pair's_order": {"agree": 3, "disagree": 0}, "mean_difference": -0.963, "mean_absolute_difference_as_percent_of_the_mean_size": 15.3, "mean_absolute_difference_in_changes_between_members_as_percent_of_their_mean_size": 1.2}, "ωB97M-V against r²SCAN+rVV10": {"on_each_member's_sign": {"agree": 3, "disagree": 0}, "on_each_pair's_order": {"agree": 3, "disagree": 0}, "mean_difference": -0.223, "mean_absolute_difference_as_percent_of_the_mean_size": 3.5, "mean_absolute_difference_in_changes_between_members_as_percent_of_their_mean_size": 1.2}, "RPBE against r²SCAN+rVV10": {"on_each_member's_sign": {"agree": 3, "disagree": 0}, "on_each_pair's_order": {"agree": 3, "disagree": 0}, "mean_difference": -2.68, "mean_absolute_difference_as_percent_of_the_mean_size": 42.4, "mean_absolute_difference_in_changes_between_members_as_percent_of_their_mean_size": 19.8}}}]}